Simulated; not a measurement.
{"formula": "Au6In2Si", "space_group": "R-3m", "property": "orbital make-up of the electronic states", "method": {"name": "r²SCAN, with Löwdin's projections of the states", "program": "our DFT code", "known_error": "In our tests on 61 crystals, our DFT code and VASP agreed within 0.05 eV on a centre and 1 point on a share nine times in ten, but another choice of orbitals often changes a share by 10 to 60% of itself, and typically moves a centre by 0.1 eV, or by 0.3 for an early metal's d and 0.7 for a metal's p."}, "notes": ["Our DFT code projects the states on free atoms' orbitals, made orthogonal by Löwdin's method, and our own script averages over energy, so counts and shares are approximate.", "A shell's centre is the mean energy of the middle 80% of its filled states, over all its element's atoms, and its marks are the means around their 10% and 90% points. Its count includes its share of the bonds, so a formally empty shell has one too.", "Energies are from the Fermi level, and states are counted down to −12 eV, or −17 for In 5s, In 5p and Si 3p. A shell may have gaps between its marks, so its centre is a mean and needn't be a level. Weight in a distant band can pull a mark far out, and the centre too.", "Densities of states are of both spins, and are converged to about 5%, except beside narrow peaks and in dips. Those at the Fermi level are averaged over about 0.1 eV, so beside a steep edge they take in its tail.", "The rest of the states lies in shells that aren't named, such as most elements' outer s, or in no orbital, as between the atoms. Most metals' empty p shells aren't projected on, so their neighbours' counts and shares take in part of that weight.", "These states are calculated without spin–orbit coupling, which would split Au 5d and In 5p."], "structure": {"cell": {"a": 6.888, "c": 12.751}, "sites": [["Au", "18h", 0.141, 0.859, 0.5915], ["In", "6c", 0, 0, 0.2234], ["Si", "3a", 0, 0, 0]], "relaxed_in": "r²SCAN", "starting_structure": "a calculated one from the Alexandria database"}, "values": {"filled_shells": {"Au 5d": {"electrons_per_atom": 9.7, "centre_eV": -4.83, "lower_mark_eV": -6.5, "upper_mark_eV": -3.1}, "In 5s": {"electrons_per_atom": 1.5, "centre_eV": -5.22, "lower_mark_eV": -8.5, "upper_mark_eV": -1.0}, "In 5p": {"electrons_per_atom": 2.1, "centre_eV": -3.96, "lower_mark_eV": -8.1, "upper_mark_eV": -0.6}, "Si 3p": {"electrons_per_atom": 3.1, "centre_eV": -4.86, "lower_mark_eV": -7.9, "upper_mark_eV": -1.0}}, "states_at_the_fermi_level_per_eV_per_atom": 0.31, "mean_states_per_eV_per_atom_in_ranges_from_the_fermi_level": {"−1.5 to 0 eV": 0.34, "−0.3 to 0 eV": 0.29, "0 to 0.3 eV": 0.31, "0 to 1.5 eV": 0.29}, "shares_at_the_fermi_level_percent": {"In 5p": 29, "Au 5d": 19, "Si 3p": 11, "In 5s": 9, "the rest": 32}, "states_at_the_fermi_level_per_eV_per_atom_of_its_element": {"Au 5d": 0.087, "In 5s": 0.13, "In 5p": 0.41, "Si 3p": 0.31}}, "ground_state": {"method": "r²SCAN", "program": "our DFT code", "energy_above_hull_meV_per_atom": 50, "magnetic_order": "none"}, "notes_on_the_results": {"notes": ["Within 1.5 eV of the Fermi level the density of states, per eV and atom and averaged over about 0.1 eV, is highest (0.44) at −1.05 eV. Within 1.5 eV of the Fermi level it is lowest (0.28) at +0.55 eV."]}, "run_times": {"this_property": ["Our DFT code, r²SCAN single point with density of states (9 atoms, 7×7×7 k-mesh, 12×12×12 k-mesh for the density of states): 19 s on 16 vCPUs (AMD EPYC)."]}}